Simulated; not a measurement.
{"material": "amorphous Zn₅₁Sn₄₉ oxide", "nominal_atomic_percent": {"O": 59.84, "Sn": 19.68, "Zn": 20.48}, "how_its_cells_were_made": "The learned potential PET-MAD-S 1.6 cooled 6 melts of about 102 atoms (starting temperature 3200 to 3700 K) at 70 to 82 K/ps, with its pressure corrected to DFT's, to 45% of their starting temperature, and then to 300 K in a few ps. VASP, in r²SCAN+rVV10 without spin, then relaxed each glass's atoms and volume at 0 K. Springs kept the hot anions from pairing. So fast a quench leaves more disorder than a real glass has, and the composition may really crystallise or unmix.", "cell": "Number 3 of 6. One cell's values scatter about the glass's.", "atoms_in_the_cell": {"O": 60, "Sn": 20, "Zn": 20}, "structure": {"method": "A learned potential's quench, last relaxed in r²SCAN+rVV10 by our DFT code.", "cubic_cell_side_angstrom": 10.751, "positions_angstrom": {"O": [[1.42, 6.32, 8.25], [2.04, 0.79, 3.0], [4.49, 4.31, 0.33], [6.96, 2.78, 10.2], [3.92, 9.85, 1.67], [1.29, 10.5, 0.69], [4.0, 7.94, 4.0], [1.31, 4.85, 0.05], [1.82, 7.59, 0.46], [4.59, 1.53, 10.69], [7.49, 8.34, 0.61], [5.53, 10.75, 4.88], [4.63, 7.06, 9.07], [0.46, 1.12, 6.78], [9.47, 9.77, 1.82], [8.29, 0.43, 9.57], [0.47, 3.99, 7.02], [2.24, 2.3, 0.38], [2.66, 4.72, 5.22], [7.49, 7.63, 8.45], [9.23, 6.1, 6.81], [1.29, 8.58, 2.99], [5.29, 2.61, 5.56], [4.73, 7.44, 1.19], [2.38, 3.45, 2.92], [10.71, 3.0, 4.48], [6.64, 0.34, 1.15], [9.65, 7.14, 1.12], [2.86, 1.92, 5.41], [4.78, 1.99, 2.69], [7.93, 6.4, 3.09], [8.54, 10.66, 6.84], [0.03, 10.57, 4.43], [10.46, 4.57, 2.39], [0.62, 8.81, 6.64], [2.44, 9.13, 8.99], [5.75, 8.85, 6.95], [8.35, 4.34, 4.71], [10.02, 1.62, 1.56], [5.86, 1.33, 7.82], [4.28, 6.36, 6.51], [6.54, 4.78, 7.76], [3.39, 9.92, 6.51], [2.15, 6.04, 2.55], [0.05, 6.35, 4.54], [0.25, 0.13, 9.14], [2.98, 1.23, 8.04], [10.07, 8.14, 9.31], [7.17, 5.67, 10.45], [6.72, 7.03, 5.45], [9.54, 5.27, 9.47], [8.45, 2.89, 7.6], [6.57, 9.07, 3.02], [9.07, 8.49, 4.41], [4.96, 4.8, 3.57], [7.44, 3.43, 2.19], [10.44, 2.7, 9.39], [5.59, 9.77, 9.73], [2.64, 3.92, 8.47], [8.23, 1.28, 3.83]], "Sn": [[9.55, 1.16, 8.05], [5.73, 9.21, 0.98], [0.52, 1.48, 10.7], [5.63, 8.75, 4.86], [1.66, 10.31, 7.53], [7.84, 4.22, 9.2], [6.29, 0.92, 9.76], [0.53, 6.14, 1.31], [0.66, 4.54, 8.94], [4.41, 0.9, 6.42], [1.07, 4.69, 3.96], [8.56, 7.13, 10.09], [8.38, 8.22, 2.45], [9.15, 2.99, 3.13], [8.72, 6.47, 4.95], [3.03, 7.96, 2.18], [3.92, 3.21, 4.19], [0.49, 10.37, 2.53], [5.96, 6.73, 7.45], [3.37, 1.03, 1.55]], "Zn": [[3.54, 2.64, 9.52], [5.24, 6.03, 10.66], [0.48, 8.37, 4.8], [1.87, 2.62, 7.06], [2.84, 4.26, 1.23], [7.52, 9.4, 7.78], [1.09, 1.4, 4.75], [10.55, 7.33, 7.57], [9.51, 4.07, 6.27], [0.76, 9.05, 10.19], [8.54, 0.42, 0.87], [4.09, 6.12, 4.64], [8.94, 10.59, 4.97], [6.81, 4.87, 3.32], [6.41, 0.94, 3.31], [2.78, 5.39, 7.12], [2.69, 7.18, 9.44], [5.85, 3.18, 1.09], [6.62, 3.01, 6.81], [4.32, 9.11, 8.36]]}}, "density": {"method": "The volume that VASP's r²SCAN+rVV10 gave after the learned potential's quench.", "known_error": "It was 4% from the measured density (root mean square) in 45 oxide glasses and dense films.", "g_per_cm3": 6.2}, "thermal_conductivity": {"method": "Calculated by the harmonic theory of Allen and Feldman, in r²SCAN+rVV10 without spin, by our plane-wave PAW DFT code. That relaxed the cell's atoms again at its volume, to 0.003 eV/Å, and found its force constants by perturbation theory, at 500 eV and Γ. They were interpolated to 4×4×4 wavevectors, with the long-ranged forces of the Born charges. A mode's diffusivity sums its couplings to the others by the heat flux, and we gave that sum's delta function a Gaussian's standard deviation of 0.99 meV, which is four spacings of the lower half of the modes. The modes have Bose–Einstein statistics, and the structure is frozen at every temperature. Anharmonicity, the long free paths of sound waves, any electrons' heat and a film's interfaces are left out.", "known_error": "It usually reads low, and it failed its check on films. For about 55 bulk oxide glasses at room temperature, it gave a median 0.8 of the measured value, and 0.65 to 1.1 for eight in ten. About a quarter of those were measured as diffusivities, which we multiplied by our own heat capacities. For 19 oxide and nitride films the median was 0.8 too, but that range was 0.5 to 1.6, and it predicted the changes between one laboratory's films no better than assuming none. In–Zn and In–Ga–Zn oxides read 0.45 to 0.75, and no oxide of Hf or Zr could be checked. Other temperatures are nearly unchecked, and the cold values can be much lower still, as Si₃N₄'s was at 100 K.", "at_300_k_w_per_m_k": 0.825, "along_x_y_and_z_at_300_k_w_per_m_k": [0.896, 0.79, 0.79], "by_temperature_w_per_m_k": {"100 K": 0.461, "150 K": 0.608, "200 K": 0.708, "250 K": 0.777, "300 K": 0.825, "400 K": 0.885, "500 K": 0.917, "600 K": 0.936}}, "dielectric_response": {"method": "Perturbation theory in r²SCAN+rVV10 by our DFT code, on a shifted 2×2×2 mesh, with the ions' part from the harmonic modes at Γ. One soft mode can dominate that part in a cell.", "known_error": "These weren't themselves checked against measurements. In 356 oxide cells both constants were a median 2% above those of a method in VASP, whose static constant erred by about 25% against measured oxides. That one was 1.6 to 1.8 times too high for five of nine films with much La or Zr, and only 0.4 to 0.6 of the four highest measured constants, those of Nb₂O₅, SrTa₂O₆, LaLuO₃ and a bismuth borate.", "electronic_dielectric_constant": 4.22, "static_dielectric_constant": 14.0, "mean_born_charges_e": {"O": -2.07, "Sn": 4.02, "Zn": 2.19}}, "run_times": ["r²SCAN+rVV10 relaxation, perturbation theory with a field and Allen–Feldman sums in our DFT code (100 atoms): 672 s on 16 vCPUs (AMD EPYC)."]}